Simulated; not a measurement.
{"formula": "NaPtPaSe3", "space_group": "Cmcm", "property": "spin–orbit splittings at the band edges", "method": {"name": "r²SCAN with spin–orbit coupling", "program": "dft", "known_error": "In our tests on 11 semiconductors with no atom heavier than tellurium, r²SCAN's split-off energies were typically 5% under the measured ones (in Carrier and Wei, arXiv:cond-mat/0403409), while its gaps are usually too narrow, and its spin splittings have had only one test against measurement (Sakano et al., arXiv:1205.3005)."}, "notes": ["The bands, and so the gap, were made self-consistent with spin–orbit coupling, with no atom moved.", "The crystal has an inversion, which with time reversal keeps every level twofold, so no band's spins are split.", "Coordinates of k are in the reciprocal axes of the conventional cell.", "The remaining notes are on the crystal's structure and ground state.", "Few compounds of Pa have been made, so a missing competing phase is likelier than usual.", "The ground state's two gaps alone don't show whether spin–orbit coupling has inverted the bands.", "With spin–orbit coupling a gap in r²SCAN is usually too narrow, unless the bands are inverted, so it needn't be nearer the real one than the gap without."], "caution": "Some of these results are doubtful; see the notes after them.", "values": {"r²SCAN_gap_without_the_coupling_eV": 0.45, "r²SCAN_gap_with_the_coupling_eV": 0.32, "valence_top_at": "Γ", "conduction_bottom_at": "near k = (0.5, 0, 0.17)", "valence_spin_splitting_meV": 0, "valence_spin_splitting_coefficient_α_eV_Å": 0, "conduction_spin_splitting_meV": 0, "conduction_spin_splitting_coefficient_α_eV_Å": 0}, "structure": {"cell": {"a": 4.001, "b": 13.998, "c": 10.263}, "sites": [["Na", "4c", 0, 0.2337, 0.25], ["Pt", "4c", 0, 0.5247, 0.25], ["Pa", "4a", 0, 0, 0], ["Se", "4c", 0, 0.9109, 0.25], ["Se", "8f", 0, 0.3615, 0.5597]], "relaxed_in": "r²SCAN", "starting_structure": "a calculated one from the Alexandria database"}, "ground_state": {"method": "r²SCAN", "program": "dft", "energy_above_hull_meV_per_atom": 32, "magnetic_order": "none"}, "notes_on_the_results": {"notes": ["In so narrow a gap the coupling may have inverted the bands, which this calculation doesn't check.", "Without the coupling, neither edge is a threefold level that lies clear of the other bands, so no split-off energy is given.", "The remaining notes are on the crystal's structure and ground state.", "In r²SCAN, a gap as narrow as this crystal's is often half the real one, or less."]}, "run_times": {"this_property": ["r²SCAN+SOC single point with band energies (12 atoms, 81 k-points, with a search for the band edges over many further k-points): 24 s on 16 vCPUs (Intel Xeon)."]}}